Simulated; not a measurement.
{"formula": "LiZnP", "space_group": "F-43m", "property": "the band gap in LAK, TASK, mTASK or HLE17, semilocal stand-ins for a hybrid", "method": {"name": "a meta-GGA made for gaps, starting from the crystal as relaxed in r²SCAN", "program": "VASP 6.6.1", "settings": {"functional": "mTASK"}, "run_in": "mTASK", "in_general": "Each meta-GGA is self-consistent on the ground state's structure and magnetic order, without spin–orbit coupling. In our tests against measured gaps, mean errors for s–p semiconductors and wide-gap insulators were: TASK +0.1 and −0.5 eV, mTASK +0.4 and +0.5, LAK −0.2 and −2.4, HLE17 −0.3 and −1.7, and r²SCAN −0.6 and −2.5. All were low for oxides with empty d shells, and TASK averaged −0.7 in oxides and fluorides. VASP gives the levels, and our own scripts find the band edges. Any check in GPAW calls Libxc through a wrapper of our own for LAK and HLE17, and makes some of its PAW files afresh."}, "values": {"band_gap_in_mTASK_in_eV": 2.35, "excess_of_the_least_direct_gap_over_the_band_gap_in_mTASK_in_eV": 0.76}, "structure": {"cell": {"a": 5.705}, "sites": [["Li", "4a", 0, 0, 0], ["Zn", "4b", 0.5, 0.5, 0.5], ["P", "4c", 0.25, 0.25, 0.25]], "relaxed_in": "r²SCAN", "starting_structure": "a measured one from the Crystallography Open Database"}, "notes_on_the_results": {"notes": ["Band gap in mTASK, by VASP, on the structure that r²SCAN gave: 2.35 eV, indirect, from Γ to X. The least direct gap is 3.11 eV, at Γ.", "Band gap in r²SCAN itself, by our DFT code in the ground state: 1.58 eV, indirect, from Γ to X."]}, "run_times": {"this_calculation": ["VASP, mTASK ground state and band-edge search (3 atoms, 6×6×6 k-mesh): 46 s on 16 vCPUs (AMD EPYC)."]}}